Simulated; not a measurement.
{"formula": "Ca3C3Cl2", "space_group": "Cmcm", "property": "Bader charges", "method": {"name": "r²SCAN, with Bader's analysis of the density", "program": "our DFT code", "known_error": "In our tests on over 100 crystals, our DFT code's and VASP's mean charges of an element differed by 0.01 e in the median, and by about 0.3 e at most, in perchlorates, where our DFT code's match a calculation with all the electrons."}, "notes": ["Sites are numbered by element in the order of the structure's list, and are given only where an element's atoms differ by 0.05 e or more.", "A Bader charge is not an oxidation state: in a salt it's usually smaller, and in an alloy it also counts how the atoms share the space.", "Our own script averages the atoms' charges, and gives any maximum of the density on a bond between two like atoms of a non-metal or metalloid to those atoms.", "The remaining notes are on the crystal's structure and ground state.", "The gap in r²SCAN is typically 20 to 30% too narrow, by our tests."], "values": {"mean_charges_e": {"Ca": 1.51, "C": -0.95, "Cl": -0.84}, "charges_of_unlike_sites_e": {"C1": -1.09, "C2": -0.88}, "mean_basin_volumes_Å3": {"Ca": 13.3, "C": 16.9, "Cl": 28.7}}, "structure": {"cell": {"a": 3.835, "b": 13.404, "c": 11.508}, "sites": [["Ca", "4c", 0, 0.1215, 0.25], ["Ca", "8f", 0, 0.3438, 0.0611], ["C", "4c", 0, 0.7428, 0.25], ["C", "8f", 0, 0.2671, 0.6353], ["Cl", "4a", 0, 0, 0], ["Cl", "4c", 0, 0.4709, 0.25]], "relaxed_in": "r²SCAN", "starting_structure": "a calculated one from the Materials Project"}, "ground_state": {"method": "r²SCAN", "program": "our DFT code", "energy_above_hull_meV_per_atom": 0, "magnetic_order": "none"}, "run_times": {"this_property": ["Our DFT code, r²SCAN single point with Bader charges (16 atoms, 180 k-points): 20 s on 4 vCPUs (AMD EPYC)."]}}